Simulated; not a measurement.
{"formula": "C2H5LiO2", "space_group": "Pbca", "property": "effective masses", "method": {"name": "r²SCAN+rVV10 without spin–orbit coupling or phonons, as the bare bands' conductivity masses, averaged over each edge's carriers at 300 K", "program": "The DFT code and BoltzTraP2 26.3.1", "known_error": "We have no test on bands as narrow as its holes', whose masses depend strongly on the functional, and whose real carriers often hop as small polarons, while in our tests the electrons' masses of 12 semiconductors were 8% off HSE06's."}, "notes": ["The layers lie in the ab plane.", "A carrier's mass is the harmonic mean over directions.", "The distance to the next band is the least at one k-point, among the states within 0.1 eV of the edge.", "Values are capped at 50 mₑ. A heavier mass is only rough, and the interpolation's noise can make it far too light.", "Coordinates of k are in the reciprocal axes of the conventional cell.", "The remaining notes are on the crystal's structure and ground state.", "The gap in r²SCAN+rVV10 is typically 20 to 30% too narrow, by our tests."], "values": {"electron_mass_mₑ": 2.8, "electron_masses_by_direction_mₑ": {"along b": 1.2, "along a": 4.5, "along c": "over 50"}, "electron_mass_within_layers_mₑ": 1.9, "electron_density_of_states_mass_mₑ": 4.3, "effective_density_of_conduction_states_at_300_K_per_cm3": 2.2e+20, "conduction_bottom_at": "Γ", "distance_to_the_next_conduction_band_eV": 0.0, "hole_mass_mₑ": 9.7, "hole_masses_by_direction_mₑ": {"along a": 5.1, "along b": 11, "along c": 39}, "hole_mass_within_layers_mₑ": 7.0, "hole_density_of_states_mass_mₑ": 14, "effective_density_of_valence_states_at_300_K_per_cm3": 1.3e+21, "valence_top_at": "near k = (0.4, 0, 0)", "distance_to_the_next_valence_band_eV": 0.0}, "structure": {"cell": {"a": 5.013, "b": 7.895, "c": 15.76}, "sites": [["Li", "8c", 0.1274, 0.1411, 0.0136], ["H", "8c", 0.0788, 0.5204, 0.2925], ["H", "8c", 0.1268, 0.7353, 0.1972], ["H", "8c", 0.1628, 0.1065, 0.4222], ["H", "8c", 0.1917, 0.6327, 0.8319], ["H", "8c", 0.2127, 0.1132, 0.6316], ["C", "8c", 0.1023, 0.6874, 0.6393], ["C", "8c", 0.1244, 0.063, 0.8466], ["O", "8c", 0.0571, 0.7123, 0.0671], ["O", "8c", 0.1584, 0.5319, 0.4225]], "relaxed_in": "r²SCAN+rVV10", "starting_structure": "a measured one from the Crystallography Open Database"}, "ground_state": {"method": "r²SCAN+rVV10", "program": "dft", "energy_above_hull_meV_per_atom": 166, "magnetic_order": "none"}, "notes_on_the_results": {"notes": ["Electrons, whose edge lies at Γ: 1.20 mₑ along b, 4.48 along a and 110 along c, with a harmonic mean of 2.81. Within the layers the mass runs from 1.20 mₑ along b to 4.48 along a, with a harmonic mean of 1.89. Their density-of-states mass, with all bands and valleys, is 4.27 mₑ. At the edge's own wavevector, the next band lies 0.01 eV higher. Among the states within 0.1 eV of the edge, that vertical distance falls to zero."]}, "run_times": {"this_property": ["r²SCAN+rVV10 single point with band energies, 6 runs (80 atoms, 16 k-points): from 10 s (bands at 2 k-points) to 66 s (bands at 146 k-points) on 16 vCPUs (AMD EPYC), summing to 4.3 min.", "BoltzTraP2, band interpolation and Boltzmann transport (80 atoms, 16 bands, 379 irreducible k-points): 5 s on 4 vCPUs (AMD EPYC).", "Together these used 70 vCPU-minutes."]}}